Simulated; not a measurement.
{"formula": "K4TlBr5", "space_group": "I4/m", "property": "refractive index and optical absorption", "method": {"name": "r²SCAN with spin–orbit coupling, by independent particles, with the shift that would give HSE06's gap without the coupling, and without excitons, local fields or phonons", "program": "dft", "known_error": "In our tests it missed 15 measured gaps of compounds of Tl, Pb or Bi by 0.4 eV on average, mostly too low, and eight refractive indices were 4% too high."}, "notes": ["Each transition is smeared by 0.1 eV, which limits how well an onset is placed.", "In our tests on five halides of Tl or Pb, HSE06's gap with the coupling was 0.4 to 1.0 eV narrower than the measured one.", "The remaining notes are on the crystal's structure and ground state.", "Without spin–orbit coupling, the gap in r²SCAN+rVV10 of a halide of Tl or Pb is typically about 10% too narrow.", "With spin–orbit coupling a gap in r²SCAN+rVV10 is usually too narrow, so it needn't be nearer the real one than the gap without."], "values": {"refractive_index_at_long_wavelengths": 1.75, "electronic_permittivity": 3.06, "refractive_index_at_589_nm": 1.8, "refractive_index_at_589_nm_by_polarisation": {"across c": 1.78, "along c": 1.83}, "birefringence_at_long_wavelengths": 0.03, "birefringence_at_589_nm": 0.046, "abbe_number": 20, "onset_of_direct_absorption_at_1_per_μm_eV": 4.03, "onset_above_band_gap_eV": 0.0, "onset_of_direct_absorption_at_10_per_μm_eV": 4.03, "direct_absorption_at_589_nm_per_μm": 0, "efficiency_of_an_ideal_solar_cell_0.5_μm_thick_by_direct_absorption_percent": 0.0}, "structure": {"cell": {"a": 10.364, "c": 6.553}, "sites": [["K", "8h", 0.2006, 0.398, 0], ["Tl", "2a", 0, 0, 0], ["Br", "2b", 0, 0, 0.5], ["Br", "8h", 0.101, 0.6964, 0]], "relaxed_in": "r²SCAN+rVV10", "starting_structure": "a calculated one from the Alexandria database"}, "ground_state": {"method": "r²SCAN+rVV10", "program": "dft", "energy_above_hull_meV_per_atom": 6, "magnetic_order": "none"}, "notes_on_the_results": {"notes": ["Every transition is moved up by 0.39 eV, which without the coupling would make the least direct gap 4.55 eV, as in HSE06. The coupling narrows r²SCAN's least direct gap by 0.52 eV, to 3.64 eV, which the shift makes 4.03 eV. It narrows r²SCAN's band gap by 0.50 eV, and the same change turns the 4.53 eV in HSE06 into 4.03 eV.", "All polarisations reach 1 per μm together, at 4.03 eV.", "Up to 11 eV, the mean ε₂, smoothed by 0.1 eV, has peaks of 1.5 at 4.1 eV, 2.9 at 5.3 eV, 3.2 at 6.6 eV and 3.5 at 8.9 eV.", "Without the coupling, by the same functional and shift, absorption would reach 1 per μm at 4.55 eV, which is 0.02 eV above its band gap of 4.53 eV; the spread between polarisations would be 0.36 eV; the index at 589 nm would be 1.78; the Abbe number would be 23.8; a film's efficiency would be 0.0%."]}, "run_times": {"this_property": ["r²SCAN single point, 2 runs (10 atoms): 8 s (32 k-points) and 11 s (108 k-points) on 4 vCPUs (AMD EPYC).", "r²SCAN single point with band energies, 2 runs (10 atoms, 32 k-points): 9 s (bands at 29 k-points) and 11 s (bands at 38 k-points) on 4 vCPUs (AMD EPYC).", "HSE06 single point with band energies (10 atoms, 3×3×3 k-mesh, bands at 3 k-points): 22 s on 16 vCPUs (Intel Xeon).", "r²SCAN+SOC single point with band energies (10 atoms, 32 k-points, with a search for the band edges over many further k-points): 15 s on 16 vCPUs (Intel Xeon).", "r²SCAN+SOC single point with independent-particle optics (10 atoms, 81 k-points, 2,187-point k-mesh for the optics, 206 bands): 6.8 min on 16 vCPUs (AMD EPYC).", "r²SCAN single point with independent-particle optics (10 atoms, 81 k-points, 2,187-point k-mesh for the optics, 103 bands): 44 s on 16 vCPUs (Intel Xeon).", "r²SCAN single point with independent-particle optics (10 atoms, 45 k-points, 103 bands, k·p interpolation between the k-points): 38 s on 4 vCPUs (AMD EPYC).", "Together these used 2.3 vCPU-hours."]}}